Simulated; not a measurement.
{"formula": "TaNb3Ru2", "space_group": "Cmmm", "property": "Bader charges", "method": {"name": "r²SCAN, with Bader's analysis of the density", "program": "our DFT code", "known_error": "In our tests on over 100 crystals, our DFT code's and VASP's mean charges of an element differed by 0.01 e in the median, and by about 0.3 e at most, in perchlorates, where our DFT code's match a calculation with all the electrons."}, "notes": ["Sites are numbered by element in the order of the structure's list, and are given only where an element's atoms differ by 0.05 e or more.", "A Bader charge is not an oxidation state: in a salt it's usually smaller, and in an alloy it also counts how the atoms share the space.", "Our own script averages the atoms' charges, and gives any maximum of the density on a bond between two like atoms of a non-metal or metalloid to those atoms.", "Electrons between the atoms, as in an electride, count as an atom's unless the density has a maximum there.", "The values leave out spin–orbit coupling."], "values": {"mean_charges_e": {"Ta": 0.02, "Nb": 0.82, "Ru": -1.24}, "charges_of_unlike_sites_e": {"Nb1": 0.66, "Nb2": 0.9}, "mean_basin_volumes_Å3": {"Ta": 16.9, "Nb": 14.4, "Ru": 19.2}}, "structure": {"cell": {"a": 4.526, "b": 13.673, "c": 3.184}, "sites": [["Ta", "2a", 0, 0, 0], ["Nb", "2c", 0.5, 0, 0.5], ["Nb", "4j", 0, 0.1681, 0.5], ["Ru", "4i", 0, 0.3306, 0]], "relaxed_in": "r²SCAN", "starting_structure": "a calculated one from the Alexandria database"}, "ground_state": {"method": "r²SCAN", "program": "our DFT code", "energy_above_hull_meV_per_atom": 62, "magnetic_order": "none"}, "run_times": {"this_property": ["Our DFT code, r²SCAN single point with Bader charges (6 atoms, 936 k-points): 34 s on 4 vCPUs (AMD EPYC)."]}}